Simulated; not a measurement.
{"formula": "MgAg5", "space_group": "C2/m", "property": "orbital make-up of the electronic states", "method": {"name": "r²SCAN, with Löwdin's projections of the states", "program": "our DFT code", "known_error": "In our tests on 61 crystals, our DFT code and VASP agreed within 0.05 eV on a centre and 1 point on a share nine times in ten, but another choice of orbitals often changes a share by 10 to 60% of itself, and typically moves a centre by 0.1 eV, or by 0.3 for an early metal's d and 0.7 for a metal's p."}, "notes": ["Our DFT code projects the states on free atoms' orbitals, made orthogonal by Löwdin's method, and our own script averages over energy, so counts and shares are approximate.", "A shell's centre is the mean energy of the middle 80% of its filled states, over all its element's atoms, and its marks are the means around their 10% and 90% points. Its count includes its share of the bonds, so a formally empty shell has one too.", "Energies are from the Fermi level, and states are counted down to −12 eV. A shell may have gaps between its marks, so its centre is a mean and needn't be a level. Weight in a distant band can pull a mark far out, and the centre too.", "Densities of states are of both spins, and are converged to about 5%, except beside narrow peaks and in dips. Those at the Fermi level are averaged over about 0.1 eV, so beside a steep edge they take in its tail."], "caution": "Some of these results are doubtful; see the notes after them.", "structure": {"cell": {"a": 5.037, "b": 8.736, "c": 5.033, "beta": 109.48}, "sites": [["Mg", "2a", 0, 0, 0], ["Ag", "2d", 0, 0.5, 0.5], ["Ag", "4g", 0, 0.3336, 0], ["Ag", "4h", 0, 0.1667, 0.5]], "relaxed_in": "r²SCAN", "starting_structure": "a calculated one from the Alexandria database"}, "values": {"filled_shells": {"Ag 4d": {"electrons_per_atom": 9.9, "centre_eV": -4.95, "lower_mark_eV": -6.2, "upper_mark_eV": -3.7}}, "states_at_the_fermi_level_per_eV_per_atom": 0.27, "mean_states_per_eV_per_atom_in_ranges_from_the_fermi_level": {"−1.5 to 0 eV": 0.26, "−0.3 to 0 eV": 0.27, "0 to 0.3 eV": 0.27, "0 to 1.5 eV": 0.26}, "shares_at_the_fermi_level_percent": {"Ag 4d": 11, "the rest": 89}, "states_at_the_fermi_level_per_eV_per_atom_of_its_element": {"Ag 4d": 0.036}}, "ground_state": {"method": "r²SCAN", "program": "our DFT code", "energy_above_hull_meV_per_atom": 7, "magnetic_order": "none"}, "notes_on_the_results": {"notes": ["Within 1.5 eV of the Fermi level the density of states, per eV and atom and averaged over about 0.1 eV, is highest (0.28) at −0.40 eV. Within 1.5 eV of the Fermi level it is lowest (0.24) at the lower end of that range.", "The rest of the states lies in shells that aren't named, such as most elements' outer s, or in no orbital, as between the atoms. At the Fermi level it is so large that the named shells are a poor description. Most metals' empty p shells aren't projected on, so their neighbours' counts and shares take in part of that weight."]}, "run_times": {"this_property": ["Our DFT code, r²SCAN single point with density of states (6 atoms, 648 k-points, 3,584-point k-mesh for the density of states): 21 s on 16 vCPUs (AMD EPYC)."]}}